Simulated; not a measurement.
{"material": "amorphous Sc₂O₃ on InSb", "family": "amorphous insulators on silicon, germanium and other cubic channels", "design": {"channel": "InSb", "host": "Sc", "guest": null, "share": 0.2, "nitrogen": 0}, "what": "one periodic stack of amorphous Sc₂O₃ and InSb(001), with two interfaces", "formula": "In48Sc74O123Sb40", "method": "A stack is periodic, with two abrupt interfaces on InSb(001), and has no native oxide, interlayer, hydrogen or fixed charge. Both of the channel's faces end in In. The insulator has just enough extra anions to take the electrons of the faces' cut bonds. The insulator was melted and quenched between the faces by the learned potential PET-MAD, with every mass set to 25 u, under restraints that keep the channel whole, its back bonds free of anions, the anions apart and the film unpolarised. Then r²SCAN relaxed it for up to about eight steps at one k-point, with the channel's inner planes held, and lined up the two sides by the potentials at their atoms. The insulator's edges are medians over 6 cells of the glass alone, which PET-MAD quenched and r²SCAN relaxed. They are from PBE0 with 1/ε∞ of exact exchange, in one snapshot of PET-MAD's zero-point and 300 K vibrations. The channel's edges are HSE06's at r²SCAN's lattice, with the valence edge raised as spin–orbit coupling raises r²SCAN's. The code is our DFT code, but for the channel's lattice and spin–orbit shift and the glass's ε∞, which are VASP's.", "check_against_measurements": {"summary": "This method failed its check, against internal photoemission from one group on 12 channels and photoemission from seven groups on silicon. Between channels, a change in the insulator's conduction edge over the channel's valence edge was 0.68 eV off (root mean square), where 0.5 was allowed and predicting no change gives 0.70. A change of insulator was 0.69 eV off for electrons, against 0.64, and 0.87 for holes, against 0.92. Without silica, both were about twice as far off as predicting no change. Against internal photoemission, the conduction edges of insulators other than silica lay 0.5 eV too low on silicon, on average, and 0.5 eV too high on germanium. Barriers for holes were 0.7 eV too high on average, and Al₂O₃'s and HfO₂'s on silicon 0.9 to 2.3 eV too high. Nine of the alloy channels weren't compared, SiGe among them. The channel's gap, which the barrier for electrons subtracts, is unchecked, as are the density, the permittivity and the bonds.", "properties": {}}, "caveats": ["The potential feels no long-range field, and it sets where the ions near the interface end up, and so the interface's dipole. Melting eight pairs again in r²SCAN moved their mean barriers by up to 0.7 eV, and the standard errors leave that out.", "A stack has a gap if r²SCAN gives it over 0.3 eV at its one k-point. The others are averaged in, and the mean is unsound if they are the majority.", "By our own rule, a cell is partly crystallised if its cations' strongest Bragg peak is over half a perfect crystal's. Glassy ones have 0.15 to 0.4 of it, and some lie between.", "The hybrid's gaps of these glasses can miss those of real films by about 2 eV either way. Silica's is 9.9 eV against a measured 8.9 (Afanas'ev and Stesmans, 2000)."], "caution": "Some of these results are doubtful; see the notes after them.", "this_stack": {"electron_barrier_ev": 3.658, "hole_barrier_ev": 2.102, "r2scan_gap_at_one_k_point_ev": 0.115}, "mean_of_all_stacks": {"electron_barrier_ev": 3.278, "hole_barrier_ev": 2.483, "percent_with_a_gap": 90.0}, "partly_crystallised": false, "strongest_bragg_peak_of_the_cations": 0.162, "mean_atom_of_the_channel_faces": {"bonds_to_insulator_anions": 2.0, "bonds_to_insulator_cations": 0.625, "bonds_along_the_face": 0.125, "share_with_under_four_bonds": 0.062}, "largest_force_left_ev_angstrom": 0.703, "quench_ps": 13.8, "structure_from_learned_potential": {"lattice_angstrom": [[13.113, 0.0, 0.0], [0.0, 13.113, 0.0], [0.0, 0.0, 34.32]], "sites_fractional": [["In", 0.9857, 0.0247, 0.4633], ["In", 0.2858, 0.2734, 0.4846], ["In", 0.0608, 0.5383, 0.4837], ["In", 0.2308, 0.8073, 0.4967], ["In", 0.5395, 0.9943, 0.4777], ["In", 0.7144, 0.2345, 0.4796], ["In", 0.4733, 0.4849, 0.4811], ["In", 0.7943, 0.8076, 0.4827], ["Sb", 0.1411, 0.3805, 0.4349], ["Sb", 0.3881, 0.123, 0.4371], ["Sb", 0.1316, 0.892, 0.4317], ["Sb", 0.3604, 0.6359, 0.4372], ["Sb", 0.6216, 0.385, 0.4345], ["Sb", 0.856, 0.1494, 0.4221], ["Sb", 0.6375, 0.8601, 0.428], ["Sb", 0.8906, 0.6365, 0.4419], ["In", 0.0077, 0.2605, 0.3826], ["In", 0.2627, 0.0124, 0.3833], ["In", 0.0027, 0.7506, 0.3845], ["In", 0.2584, 0.5077, 0.3837], ["In", 0.5017, 0.2508, 0.3843], ["In", 0.7487, 0.9999, 0.3807], ["In", 0.4922, 0.7373, 0.3843], ["In", 0.7583, 0.5092, 0.3862], ["Sb", 0.125, 0.125, 0.3343], ["Sb", 0.375, 0.375, 0.3343], ["Sb", 0.125, 0.625, 0.3343], ["Sb", 0.375, 0.875, 0.3343], ["Sb", 0.625, 0.125, 0.3343], ["Sb", 0.875, 0.375, 0.3343], ["Sb", 0.625, 0.625, 0.3343], ["Sb", 0.875, 0.875, 0.3343], ["In", 0.0, 0.0, 0.2866], ["In", 0.25, 0.25, 0.2866], ["In", 0.0, 0.5, 0.2866], ["In", 0.25, 0.75, 0.2866], ["In", 0.5, 0.0, 0.2866], ["In", 0.75, 0.25, 0.2866], ["In", 0.5, 0.5, 0.2866], ["In", 0.75, 0.75, 0.2866], ["Sb", 0.125, 0.375, 0.2388], ["Sb", 0.375, 0.125, 0.2388], ["Sb", 0.125, 0.875, 0.2388], ["Sb", 0.375, 0.625, 0.2388], ["Sb", 0.625, 0.375, 0.2388], ["Sb", 0.875, 0.125, 0.2388], ["Sb", 0.625, 0.875, 0.2388], ["Sb", 0.875, 0.625, 0.2388], ["In", 0.0, 0.25, 0.191], ["In", 0.25, 0.0, 0.191], ["In", 0.0, 0.75, 0.191], ["In", 0.25, 0.5, 0.191], ["In", 0.5, 0.25, 0.191], ["In", 0.75, 0.0, 0.191], ["In", 0.5, 0.75, 0.191], ["In", 0.75, 0.5, 0.191], ["Sb", 0.125, 0.125, 0.1433], ["Sb", 0.375, 0.375, 0.1433], ["Sb", 0.125, 0.625, 0.1433], ["Sb", 0.375, 0.875, 0.1433], ["Sb", 0.625, 0.125, 0.1433], ["Sb", 0.875, 0.375, 0.1433], ["Sb", 0.625, 0.625, 0.1433], ["Sb", 0.875, 0.875, 0.1433], ["In", 0.9976, 0.0023, 0.0915], ["In", 0.2454, 0.2533, 0.0938], ["In", 0.9998, 0.5012, 0.0952], ["In", 0.2612, 0.7468, 0.0939], ["In", 0.5025, 0.9914, 0.0931], ["In", 0.753, 0.247, 0.0948], ["In", 0.5034, 0.4969, 0.0946], ["In", 0.7495, 0.754, 0.0914], ["Sb", 0.1284, 0.3901, 0.0458], ["Sb", 0.3689, 0.1174, 0.05], ["Sb", 0.141, 0.8784, 0.0488], ["Sb", 0.3832, 0.6163, 0.043], ["Sb", 0.6423, 0.3859, 0.0469], ["Sb", 0.8596, 0.1236, 0.041], ["Sb", 0.6157, 0.8628, 0.0385], ["Sb", 0.8876, 0.6318, 0.0454], ["In", 0.9587, 0.2969, 0.0073], ["In", 0.2434, 0.0076, 0.9918], ["In", 0.0643, 0.7138, 0.0036], ["In", 0.214, 0.5542, 0.9931], ["In", 0.5177, 0.2392, 0.0128], ["In", 0.6979, 0.0219, 0.9894], ["In", 0.5325, 0.6849, 0.9864], ["In", 0.7718, 0.5083, 0.9932], ["O", 0.7415, 0.9623, 0.8427], ["Sc", 0.8516, 0.4242, 0.8231], ["O", 0.8148, 0.7407, 0.8992], ["O", 0.5637, 0.5219, 0.7481], ["O", 0.2327, 0.7517, 0.6477], ["Sc", 0.7216, 0.9542, 0.7167], ["O", 0.1982, 0.1981, 0.5252], ["Sc", 0.4466, 0.8558, 0.5677], ["Sc", 0.9563, 0.0402, 0.7073], ["Sc", 0.1379, 0.1762, 0.9324], ["Sc", 0.7555, 0.256, 0.5863], ["O", 0.7577, 0.9695, 0.9399], ["O", 0.4874, 0.5648, 0.5341], ["Sc", 0.1508, 0.2381, 0.7105], ["Sc", 0.3894, 0.5762, 0.8971], ["O", 0.9039, 0.5696, 0.8276], ["Sc", 0.1355, 0.8318, 0.7833], ["O", 0.2402, 0.1441, 0.7424], ["O", 0.2089, 0.605, 0.5816], ["O", 0.4134, 0.0266, 0.7677], ["O", 0.7185, 0.5998, 0.577], ["Sc", 0.925, 0.2942, 0.752], ["O", 0.2299, 0.9574, 0.7725], ["Sc", 0.4882, 0.856, 0.8896], ["O", 0.2521, 0.6095, 0.8716], ["O", 0.0477, 0.278, 0.9591], ["O", 0.021, 0.9505, 0.7879], ["O", 0.3054, 0.2797, 0.8132], ["Sc", 0.5211, 0.0854, 0.8421], ["Sc", 0.289, 0.992, 0.8991], ["O", 0.092, 0.9089, 0.6244], ["O", 0.2837, 0.2977, 0.6848], ["O", 0.9634, 0.9012, 0.8922], ["O", 0.603, 0.7, 0.6959], ["Sc", 0.7385, 0.3133, 0.6777], ["O", 0.8812, 0.3384, 0.8694], ["Sc", 0.4382, 0.3106, 0.8471], ["Sc", 0.2143, 0.7662, 0.8636], ["Sc", 0.2593, 0.4523, 0.702], ["Sc", 0.6057, 0.1119, 0.6612], ["O", 0.3995, 0.3169, 0.6169], ["O", 0.7124, 0.4796, 0.8107], ["Sc", 0.8246, 0.7148, 0.584], ["Sc", 0.2443, 0.8662, 0.6096], ["O", 0.2194, 0.9001, 0.9414], ["O", 0.6252, 0.1134, 0.4991], ["O", 0.7892, 0.839, 0.6147], ["O", 0.4043, 0.6526, 0.5938], ["Sc", 0.8213, 0.6162, 0.7011], ["O", 0.8711, 0.3979, 0.9704], ["O", 0.9123, 0.0827, 0.8481], ["Sc", 0.647, 0.8602, 0.8197], ["O", 0.9631, 0.5812, 0.7157], ["Sc", 0.7997, 0.0758, 0.8072], ["O", 0.1614, 0.8286, 0.5541], ["O", 0.6695, 0.6135, 0.9656], ["O", 0.408, 0.8678, 0.6252], ["O", 0.1062, 0.1371, 0.8231], ["O", 0.8332, 0.001, 0.7543], ["Sc", 0.1877, 0.2686, 0.8533], ["Sc", 0.1153, 0.468, 0.5915], ["Sc", 0.5648, 0.6263, 0.5824], ["O", 0.8515, 0.2248, 0.7949], ["O", 0.4292, 0.6026, 0.8396], ["O", 0.616, 0.6966, 0.802], ["Sc", 0.294, 0.5916, 0.8128], ["O", 0.185, 0.8087, 0.7258], ["O", 0.3289, 0.9632, 0.5715], ["Sc", 0.7158, 0.4608, 0.7521], ["Sc", 0.2812, 0.9955, 0.7173], ["Sc", 0.8518, 0.0671, 0.6238], ["Sc", 0.5153, 0.8018, 0.6611], ["O", 0.918, 0.2177, 0.5954], ["O", 0.7326, 0.4881, 0.6897], ["Sc", 0.505, 0.9694, 0.7265], ["O", 0.8729, 0.4353, 0.7643], ["Sc", 0.4483, 0.4215, 0.7577], ["O", 0.9667, 0.7609, 0.5665], ["O", 0.3043, 0.0965, 0.9446], ["O", 0.2785, 0.1412, 0.6173], ["O", 0.059, 0.253, 0.8865], ["O", 0.7472, 0.797, 0.5399], ["Sc", 0.3456, 0.9374, 0.8145], ["O", 0.4977, 0.1943, 0.8838], ["O", 0.5764, 0.1206, 0.977], ["O", 0.074, 0.7012, 0.8708], ["Sc", 0.1173, 0.0712, 0.7718], ["Sc", 0.2787, 0.1038, 0.5605], ["O", 0.0266, 0.4969, 0.9075], ["O", 0.8625, 0.9489, 0.4924], ["Sc", 0.974, 0.307, 0.6396], ["O", 0.9798, 0.0819, 0.6528], ["O", 0.3416, 0.851, 0.8726], ["O", 0.7207, 0.0476, 0.5736], ["O", 0.4211, 0.165, 0.5486], ["O", 0.5063, 0.9223, 0.8333], ["Sc", 0.3452, 0.627, 0.5439], ["O", 0.4601, 0.9889, 0.9123], ["Sc", 0.0313, 0.911, 0.5726], ["O", 0.7417, 0.1727, 0.6398], ["O", 0.4569, 0.2716, 0.7392], ["O", 0.1649, 0.6592, 0.5023], ["Sc", 0.5339, 0.5645, 0.6877], ["O", 0.6981, 0.3108, 0.7377], ["Sc", 0.6655, 0.7335, 0.7478], ["O", 0.6227, 0.8837, 0.7574], ["Sc", 0.8707, 0.8225, 0.6652], ["O", 0.5955, 0.9258, 0.6769], ["O", 0.2557, 0.267, 0.9053], ["O", 0.6276, 0.085, 0.7214], ["Sc", 0.5679, 0.5533, 0.8215], ["Sc", 0.7348, 0.5223, 0.6275], ["O", 0.9691, 0.8864, 0.7083], ["Sc", 0.4591, 0.3043, 0.5646], ["O", 0.1297, 0.0451, 0.8973], ["Sc", 0.0539, 0.5955, 0.6718], ["O", 0.1204, 0.0652, 0.5782], ["O", 0.9845, 0.1147, 0.5133], ["O", 0.0078, 0.7366, 0.6604], ["Sc", 0.1318, 0.0678, 0.6401], ["O", 0.5736, 0.7836, 0.5956], ["Sc", 0.968, 0.3648, 0.9176], ["O", 0.6524, 0.1119, 0.8048], ["O", 0.2378, 0.4575, 0.6345], ["O", 0.39, 0.372, 0.5139], ["O", 0.6043, 0.2585, 0.5685], ["Sc", 0.9765, 0.5945, 0.7752], ["Sc", 0.965, 0.7491, 0.9047], ["O", 0.7933, 0.7913, 0.7144], ["Sc", 0.8405, 0.0668, 0.532], ["O", 0.3106, 0.5124, 0.9479], ["Sc", 0.5724, 0.1053, 0.5582], ["Sc", 0.1004, 0.852, 0.6809], ["O", 0.4228, 0.4471, 0.6959], ["Sc", 0.9027, 0.8528, 0.7651], ["O", 0.4949, 0.6982, 0.9251], ["O", 0.1127, 0.5565, 0.7977], ["O", 0.638, 0.8208, 0.8816], ["O", 0.1609, 0.894, 0.8408], ["Sc", 0.9636, 0.2243, 0.8397], ["O", 0.3047, 0.4861, 0.7646], ["O", 0.1094, 0.2318, 0.6546], ["O", 0.424, 0.0692, 0.6882], ["Sc", 0.4406, 0.3019, 0.6768], ["O", 0.8187, 0.9811, 0.6725], ["O", 0.0048, 0.7431, 0.7756], ["Sc", 0.4607, 0.1336, 0.9353], ["Sc", 0.7676, 0.6465, 0.821], ["O", 0.664, 0.5964, 0.8663], ["O", 0.1206, 0.0168, 0.7031], ["O", 0.7736, 0.617, 0.7567], ["O", 0.5849, 0.2609, 0.6702], ["O", 0.7913, 0.7908, 0.8005], ["O", 0.0226, 0.1679, 0.7386], ["Sc", 0.6698, 0.6859, 0.9094], ["O", 0.5291, 0.0681, 0.6138], ["O", 0.8915, 0.295, 0.689], ["Sc", 0.0732, 0.9409, 0.9389], ["Sc", 0.2444, 0.2966, 0.6272], ["Sc", 0.1, 0.5473, 0.8633], ["O", 0.0182, 0.7945, 0.9555], ["O", 0.4214, 0.4264, 0.8902], ["Sc", 0.2959, 0.6071, 0.6332], ["Sc", 0.6056, 0.2024, 0.7612], ["O", 0.9112, 0.9983, 0.576], ["O", 0.4995, 0.4135, 0.8122], ["O", 0.4123, 0.6562, 0.6738], ["Sc", 0.1544, 0.4135, 0.7873], ["O", 0.4033, 0.8564, 0.7096], ["O", 0.4331, 0.2771, 0.9639], ["O", 0.4918, 0.2034, 0.8075], ["O", 0.3638, 0.7717, 0.5277], ["Sc", 0.3664, 0.1784, 0.775], ["O", 0.206, 0.5932, 0.6905], ["O", 0.2544, 0.967, 0.6564], ["O", 0.1195, 0.32, 0.5855], ["O", 0.0264, 0.3339, 0.8002], ["O", 0.7973, 0.2217, 0.5298], ["Sc", 0.0926, 0.6802, 0.5539], ["Sc", 0.0569, 0.1892, 0.5554], ["Sc", 0.3011, 0.7393, 0.7011], ["O", 0.2533, 0.7359, 0.8059], ["O", 0.097, 0.0616, 0.9737], ["Sc", 0.3894, 0.0286, 0.6343], ["Sc", 0.7903, 0.9033, 0.8925], ["O", 0.0172, 0.471, 0.6356], ["O", 0.5472, 0.9462, 0.5394], ["O", 0.8253, 0.6469, 0.6432], ["O", 0.7756, 0.3756, 0.6215], ["O", 0.5818, 0.5433, 0.6312], ["Sc", 0.6829, 0.8918, 0.5772], ["O", 0.1372, 0.3814, 0.7284], ["Sc", 0.3437, 0.3659, 0.9335], ["O", 0.3457, 0.0581, 0.8453], ["O", 0.0379, 0.5338, 0.5445], ["O", 0.185, 0.421, 0.8452], ["Sc", 0.0412, 0.9979, 0.8503]]}, "structure_after_r2scan": {"lattice_angstrom": [[13.113, 0.0, 0.0], [0.0, 13.113, 0.0], [0.0, 0.0, 34.32]], "sites_fractional": [["In", 0.9736, 0.0244, 0.4662], ["In", 0.2764, 0.2598, 0.4887], ["In", 0.0506, 0.5332, 0.4851], ["In", 0.213, 0.8038, 0.5013], ["In", 0.5298, 0.9924, 0.479], ["In", 0.7026, 0.2321, 0.4821], ["In", 0.4592, 0.4808, 0.4831], ["In", 0.7839, 0.8032, 0.4845], ["Sb", 0.1377, 0.3764, 0.4367], ["Sb", 0.3832, 0.1216, 0.4372], ["Sb", 0.1246, 0.8936, 0.4345], ["Sb", 0.3556, 0.633, 0.4359], ["Sb", 0.6141, 0.3851, 0.436], ["Sb", 0.8485, 0.1513, 0.4226], ["Sb", 0.6308, 0.8601, 0.4285], ["Sb", 0.8862, 0.6364, 0.4418], ["In", 0.0055, 0.2592, 0.3841], ["In", 0.2585, 0.0093, 0.3843], ["In", 0.0018, 0.7509, 0.386], ["In", 0.253, 0.5028, 0.3843], ["In", 0.4998, 0.2497, 0.3852], ["In", 0.7462, 0.9977, 0.3818], ["In", 0.4901, 0.7367, 0.3846], ["In", 0.756, 0.5083, 0.3878], ["Sb", 0.125, 0.125, 0.3343], ["Sb", 0.375, 0.375, 0.3343], ["Sb", 0.125, 0.625, 0.3343], ["Sb", 0.375, 0.875, 0.3343], ["Sb", 0.625, 0.125, 0.3343], ["Sb", 0.875, 0.375, 0.3343], ["Sb", 0.625, 0.625, 0.3343], ["Sb", 0.875, 0.875, 0.3343], ["In", 0.0, 0.0, 0.2866], ["In", 0.25, 0.25, 0.2866], ["In", 0.0, 0.5, 0.2866], ["In", 0.25, 0.75, 0.2866], ["In", 0.5, 0.0, 0.2866], ["In", 0.75, 0.25, 0.2866], ["In", 0.5, 0.5, 0.2866], ["In", 0.75, 0.75, 0.2866], ["Sb", 0.125, 0.375, 0.2388], ["Sb", 0.375, 0.125, 0.2388], ["Sb", 0.125, 0.875, 0.2388], ["Sb", 0.375, 0.625, 0.2388], ["Sb", 0.625, 0.375, 0.2388], ["Sb", 0.875, 0.125, 0.2388], ["Sb", 0.625, 0.875, 0.2388], ["Sb", 0.875, 0.625, 0.2388], ["In", 0.0, 0.25, 0.191], ["In", 0.25, 0.0, 0.191], ["In", 0.0, 0.75, 0.191], ["In", 0.25, 0.5, 0.191], ["In", 0.5, 0.25, 0.191], ["In", 0.75, 0.0, 0.191], ["In", 0.5, 0.75, 0.191], ["In", 0.75, 0.5, 0.191], ["Sb", 0.125, 0.125, 0.1433], ["Sb", 0.375, 0.375, 0.1433], ["Sb", 0.125, 0.625, 0.1433], ["Sb", 0.375, 0.875, 0.1433], ["Sb", 0.625, 0.125, 0.1433], ["Sb", 0.875, 0.375, 0.1433], ["Sb", 0.625, 0.625, 0.1433], ["Sb", 0.875, 0.875, 0.1433], ["In", 0.99, 0.0066, 0.0913], ["In", 0.2445, 0.2536, 0.0936], ["In", 0.9979, 0.5027, 0.095], ["In", 0.2618, 0.7423, 0.0938], ["In", 0.4962, 0.9968, 0.0925], ["In", 0.7496, 0.2475, 0.0942], ["In", 0.4993, 0.499, 0.0933], ["In", 0.7452, 0.757, 0.0906], ["Sb", 0.1247, 0.3883, 0.0447], ["Sb", 0.3515, 0.1074, 0.0481], ["Sb", 0.1183, 0.8582, 0.0513], ["Sb", 0.3626, 0.6004, 0.041], ["Sb", 0.6256, 0.3739, 0.0447], ["Sb", 0.8458, 0.1157, 0.0402], ["Sb", 0.6011, 0.8591, 0.0375], ["Sb", 0.8736, 0.6241, 0.0452], ["In", 0.9441, 0.2947, 0.0121], ["In", 0.2062, 0.9798, 0.9933], ["In", 0.0434, 0.6995, 0.9996], ["In", 0.1861, 0.5434, 0.9819], ["In", 0.4959, 0.2289, 0.0084], ["In", 0.6625, 0.0112, 0.9816], ["In", 0.5141, 0.6757, 0.987], ["In", 0.7544, 0.4976, 0.9938], ["O", 0.6892, 0.9798, 0.8418], ["Sc", 0.832, 0.4204, 0.8289], ["O", 0.7855, 0.7179, 0.8886], ["O", 0.5543, 0.5242, 0.7503], ["O", 0.208, 0.7386, 0.6495], ["Sc", 0.6986, 0.9478, 0.721], ["O", 0.1802, 0.1857, 0.5259], ["Sc", 0.4259, 0.8536, 0.5686], ["Sc", 0.9324, 0.0313, 0.7091], ["Sc", 0.1039, 0.141, 0.9387], ["Sc", 0.741, 0.2531, 0.5894], ["O", 0.7324, 0.9539, 0.9345], ["O", 0.471, 0.5596, 0.5353], ["Sc", 0.1359, 0.2283, 0.7131], ["Sc", 0.3875, 0.5652, 0.894], ["O", 0.8845, 0.5658, 0.8332], ["Sc", 0.1122, 0.8177, 0.7861], ["O", 0.2173, 0.1248, 0.7426], ["O", 0.1915, 0.5945, 0.5835], ["O", 0.379, 0.0109, 0.767], ["O", 0.7012, 0.5958, 0.58], ["Sc", 0.9261, 0.2909, 0.7567], ["O", 0.2017, 0.9459, 0.7792], ["Sc", 0.4612, 0.8581, 0.8912], ["O", 0.2468, 0.5955, 0.8715], ["O", 0.029, 0.2534, 0.965], ["O", 0.9948, 0.9374, 0.7883], ["O", 0.2837, 0.2606, 0.8089], ["Sc", 0.5543, 0.0839, 0.8417], ["Sc", 0.2524, 0.9705, 0.9038], ["O", 0.0657, 0.8951, 0.6284], ["O", 0.2701, 0.2891, 0.6878], ["O", 0.9275, 0.8802, 0.8895], ["O", 0.5771, 0.6998, 0.6974], ["Sc", 0.7249, 0.3097, 0.6804], ["O", 0.8905, 0.3387, 0.8729], ["Sc", 0.422, 0.2881, 0.8461], ["Sc", 0.1919, 0.7472, 0.8655], ["Sc", 0.2454, 0.4412, 0.7081], ["Sc", 0.5881, 0.1036, 0.6638], ["O", 0.3801, 0.3159, 0.6182], ["O", 0.6993, 0.4807, 0.8127], ["Sc", 0.804, 0.7115, 0.5867], ["Sc", 0.2244, 0.8595, 0.6132], ["O", 0.1812, 0.8723, 0.9434], ["O", 0.619, 0.1071, 0.5008], ["O", 0.7718, 0.8428, 0.6149], ["O", 0.3869, 0.6372, 0.5962], ["Sc", 0.8318, 0.6102, 0.7036], ["O", 0.8633, 0.3933, 0.9726], ["O", 0.8881, 0.0727, 0.8514], ["Sc", 0.616, 0.8517, 0.8191], ["O", 0.9633, 0.5515, 0.722], ["Sc", 0.7878, 0.0794, 0.8076], ["O", 0.1398, 0.8214, 0.5566], ["O", 0.6528, 0.6071, 0.9665], ["O", 0.385, 0.8611, 0.6259], ["O", 0.0812, 0.1127, 0.826], ["O", 0.8125, 0.9958, 0.7566], ["Sc", 0.1921, 0.2077, 0.8552], ["Sc", 0.0957, 0.4589, 0.594], ["Sc", 0.5472, 0.6208, 0.5847], ["O", 0.851, 0.222, 0.7983], ["O", 0.4152, 0.59, 0.8357], ["O", 0.6062, 0.6915, 0.8045], ["Sc", 0.2753, 0.5826, 0.8117], ["O", 0.1708, 0.8118, 0.7268], ["O", 0.3055, 0.9546, 0.5716], ["Sc", 0.7116, 0.4631, 0.7537], ["Sc", 0.2525, 0.9691, 0.7221], ["Sc", 0.8272, 0.0532, 0.6258], ["Sc", 0.49, 0.7989, 0.6636], ["O", 0.9031, 0.2165, 0.5969], ["O", 0.7346, 0.4867, 0.6923], ["Sc", 0.4814, 0.9635, 0.7279], ["O", 0.8674, 0.4306, 0.7724], ["Sc", 0.4405, 0.417, 0.7587], ["O", 0.9485, 0.7505, 0.57], ["O", 0.2533, 0.0828, 0.9494], ["O", 0.2627, 0.136, 0.6199], ["O", 0.0619, 0.2301, 0.8912], ["O", 0.7311, 0.7924, 0.5405], ["Sc", 0.3225, 0.9469, 0.8191], ["O", 0.4946, 0.1784, 0.8816], ["O", 0.547, 0.1143, 0.9705], ["O", 0.0622, 0.6686, 0.8789], ["Sc", 0.0923, 0.0582, 0.7728], ["Sc", 0.2587, 0.0961, 0.5636], ["O", 0.0575, 0.4697, 0.9224], ["O", 0.851, 0.9445, 0.4932], ["Sc", 0.956, 0.2986, 0.6435], ["O", 0.9556, 0.074, 0.6544], ["O", 0.3158, 0.845, 0.8718], ["O", 0.7022, 0.0403, 0.575], ["O", 0.4021, 0.1614, 0.5492], ["O", 0.4824, 0.9339, 0.8368], ["Sc", 0.3262, 0.6174, 0.5466], ["O", 0.4139, 0.9782, 0.919], ["Sc", 0.0094, 0.9014, 0.5761], ["O", 0.7249, 0.1665, 0.6412], ["O", 0.4444, 0.2697, 0.7393], ["O", 0.1531, 0.6529, 0.5045], ["Sc", 0.5129, 0.5637, 0.6893], ["O", 0.6817, 0.316, 0.7388], ["Sc", 0.6464, 0.7188, 0.7479], ["O", 0.5962, 0.8735, 0.7595], ["Sc", 0.8388, 0.8145, 0.6681], ["O", 0.5716, 0.9238, 0.6789], ["O", 0.2894, 0.2313, 0.8991], ["O", 0.6061, 0.0797, 0.726], ["Sc", 0.5551, 0.5414, 0.8204], ["Sc", 0.7186, 0.5217, 0.6319], ["O", 0.9407, 0.8758, 0.7091], ["Sc", 0.4426, 0.2993, 0.5664], ["O", 0.0925, 0.0188, 0.9003], ["Sc", 0.0489, 0.5733, 0.6775], ["O", 0.102, 0.057, 0.582], ["O", 0.9659, 0.1149, 0.515], ["O", 0.9785, 0.7087, 0.6715], ["Sc", 0.1081, 0.0579, 0.6439], ["O", 0.5526, 0.7786, 0.5953], ["Sc", 0.973, 0.3482, 0.9226], ["O", 0.6571, 0.1545, 0.8073], ["O", 0.2099, 0.4529, 0.6398], ["O", 0.3767, 0.3671, 0.5147], ["O", 0.5871, 0.2528, 0.57], ["Sc", 0.9702, 0.5735, 0.7823], ["Sc", 0.9368, 0.7279, 0.8988], ["O", 0.7667, 0.7928, 0.7192], ["Sc", 0.8213, 0.0625, 0.5335], ["O", 0.3023, 0.5074, 0.9442], ["Sc", 0.5542, 0.1012, 0.5607], ["Sc", 0.0707, 0.8347, 0.6838], ["O", 0.4083, 0.4431, 0.6976], ["Sc", 0.8796, 0.8407, 0.7676], ["O", 0.4777, 0.6946, 0.9259], ["O", 0.108, 0.5301, 0.807], ["O", 0.6122, 0.8164, 0.8808], ["O", 0.1149, 0.8611, 0.8445], ["Sc", 0.9586, 0.2146, 0.8434], ["O", 0.2954, 0.4712, 0.7674], ["O", 0.092, 0.2225, 0.6573], ["O", 0.4084, 0.0692, 0.6907], ["Sc", 0.4261, 0.2983, 0.6772], ["O", 0.7913, 0.9749, 0.6752], ["O", 0.983, 0.7266, 0.7766], ["Sc", 0.4146, 0.1355, 0.9289], ["Sc", 0.7519, 0.6508, 0.8307], ["O", 0.6293, 0.5849, 0.8696], ["O", 0.0931, 0.9993, 0.7053], ["O", 0.7672, 0.6167, 0.7561], ["O", 0.5695, 0.2527, 0.6731], ["O", 0.7747, 0.8002, 0.8105], ["O", 0.0043, 0.1574, 0.7389], ["Sc", 0.6414, 0.6799, 0.9102], ["O", 0.5097, 0.0625, 0.6154], ["O", 0.8759, 0.2898, 0.6927], ["Sc", 0.0324, 0.9141, 0.9389], ["Sc", 0.226, 0.2892, 0.6303], ["Sc", 0.1105, 0.5164, 0.8716], ["O", 0.9754, 0.7691, 0.9529], ["O", 0.4134, 0.4146, 0.8875], ["Sc", 0.2777, 0.5971, 0.6356], ["Sc", 0.5882, 0.2079, 0.7605], ["O", 0.8954, 0.9964, 0.5767], ["O", 0.4932, 0.3897, 0.8114], ["O", 0.3927, 0.6532, 0.6743], ["Sc", 0.1608, 0.3821, 0.7965], ["O", 0.3807, 0.8503, 0.7091], ["O", 0.4066, 0.2727, 0.9622], ["O", 0.4686, 0.1706, 0.8058], ["O", 0.3458, 0.7629, 0.5304], ["Sc", 0.3516, 0.1684, 0.7681], ["O", 0.1977, 0.5862, 0.6978], ["O", 0.2335, 0.9608, 0.658], ["O", 0.1096, 0.3123, 0.5869], ["O", 0.0306, 0.3076, 0.8022], ["O", 0.7819, 0.2181, 0.5324], ["Sc", 0.0755, 0.6715, 0.5566], ["Sc", 0.037, 0.1821, 0.5594], ["Sc", 0.2791, 0.728, 0.7031], ["O", 0.228, 0.7232, 0.8065], ["O", 0.0527, 0.0283, 0.9766], ["Sc", 0.3691, 0.0252, 0.6384], ["Sc", 0.7627, 0.8958, 0.885], ["O", 0.9971, 0.4594, 0.6382], ["O", 0.5278, 0.9438, 0.5394], ["O", 0.7977, 0.6556, 0.6467], ["O", 0.7556, 0.3726, 0.6245], ["O", 0.5665, 0.5399, 0.6348], ["Sc", 0.662, 0.8857, 0.5774], ["O", 0.126, 0.3684, 0.7341], ["Sc", 0.324, 0.359, 0.9277], ["O", 0.2759, 0.0544, 0.8531], ["O", 0.0232, 0.5256, 0.545], ["O", 0.1831, 0.3863, 0.8545], ["Sc", 0.0122, 0.9782, 0.8508]]}, "definitions": "The barrier for holes is the channel's valence edge less the insulator's, and that for electrons is the insulator's conduction edge less the channel's. By our own rule, the glass's valence edge passes over one filled level for every 20 anions, which in oxides usually puts it 0.2 to 0.7 eV under the highest, and with nitrogen can put it further. Its conduction edge passes over up to as many empty levels that are spread over fewer than ten atoms.", "notes_on_the_results": {"caveats": ["The channel has next to no gap in this calculation, and any that the real one has would lower the barrier for electrons."]}, "run_times": ["r²SCAN and HSE06 on the channel's crystal in our DFT code (8 atoms): 59 s on 16 vCPUs (AMD EPYC).", "melt, quench and vibrations of the glass with PET-MAD, 6 runs (105 atoms): 959 to 2,937 s each on 4 vCPUs (AMD EPYC, Intel Xeon).", "r²SCAN relaxation of the glass in our DFT code, 6 runs (105 atoms): 75 to 466 s each on 16 vCPUs (AMD EPYC, Intel Xeon).", "levels of the glass in our DFT code, once with HSE06 and twice with dielectric-dependent PBE0, 6 runs (105 atoms): 253 to 497 s each on 16 vCPUs (AMD EPYC).", "melt and quench of the insulator on the channel with PET-MAD, 10 runs (285 atoms): 761 to 2,322 s each on 16 vCPUs (AMD EPYC, Intel Xeon).", "r²SCAN relaxation of the stack in our DFT code, 10 runs (285 atoms): 417 to 1,262 s each on 16 vCPUs (AMD EPYC, Intel Xeon)."]}